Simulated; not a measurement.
{"material": "amorphous Mg₀.₉Zr₀.₁O₁.₁ on GaN", "family": "amorphous insulators on GaN and silicon carbide", "design": {"channel": "GaN", "host": "Mg", "guest": "Zr", "share": 0.1, "nitrogen": 0}, "what": "one cell of amorphous Mg₀.₉Zr₀.₁O₁.₁", "formula": "Mg54Zr6O66", "method": "Quenched from the melt with the learned potential PET-MAD, which also gave the vibrations, and relaxed with its cell in r²SCAN (our DFT code). The gap with vibrations is from one snapshot, so its difference from the gap at rest is noisy. A gap is at Γ. It passes over one filled level for every 20 anions, and up to as many empty ones that are spread over fewer than ten atoms. The optical permittivity is from r²SCAN in VASP.", "check_against_measurements": {"summary": "Barriers for holes were compared with 18 photoemission values from three groups, mostly of simple oxides on GaN. A change of insulator within one group's values was 0.63 eV off, against 1.03 eV for predicting no change, but among the metal oxides alone it was hardly better than predicting no change. Barriers for electrons failed the same check (1.6 eV off, no better than no change), and oxynitrides, the interface's own dipole and the other properties are unchecked.", "properties": {"barrier for holes": {"bar": "missed, with an error in a change of 0.63 eV, where 0.5 was allowed and predicting no change gives 1.03", "least_change_taken_as_resolved": "0.65 eV"}}, "failed": {"barrier for electrons": "an error in a change of 1.63 eV, against a bar of 0.50 and 1.60 for predicting no change"}}, "caveats": ["The hybrid's gaps of these glasses can miss those of real films by about 2 eV either way. Silica's is 9.9 eV against a measured 8.9 (Afanas'ev and Stesmans, 2000), and MgO's barriers on GaN are 2.3 eV for holes and 0.1 for electrons, against a measured 1.2 and 2.8 (Supardan and colleagues, 2019)."], "caution": "Some of these results are doubtful; see the notes after them.", "quench_ps": 14.4, "partly_crystallised": false, "density_g_cm3": 3.224, "optical_permittivity_zz": 3.068, "gap_ev": {"r2scan": 3.524, "hse06": 4.477, "dielectric_dependent_pbe0": 5.915, "dielectric_dependent_pbe0_with_vibrations": 5.664}, "cations": {"Mg": {"anions_around": 4.463, "median_bond_angstrom": 2.005}, "Zr": {"anions_around": 6.0, "median_bond_angstrom": 2.116}}, "largest_force_left_ev_angstrom": 0.028, "structure_from_learned_potential": {"lattice_angstrom": [[11.469, 0.0, 0.0], [0.0, 11.469, 0.0], [0.0, 0.0, 11.469]], "sites_fractional": [["Mg", 0.3534, 0.9979, 0.7401], ["Mg", 0.078, 0.1441, 0.7913], ["O", 0.0801, 0.2981, 0.4795], ["O", 0.7651, 0.4915, 0.1081], ["Mg", 0.6966, 0.6577, 0.0528], ["Mg", 0.875, 0.3816, 0.7744], ["O", 0.8085, 0.9057, 0.6027], ["Mg", 0.5921, 0.8042, 0.2848], ["Mg", 0.2117, 0.4337, 0.4467], ["O", 0.5956, 0.9991, 0.5725], ["O", 0.5998, 0.7853, 0.9808], ["O", 0.4908, 0.928, 0.8056], ["Mg", 0.6964, 0.0223, 0.1515], ["O", 0.2, 0.6007, 0.3744], ["Mg", 0.7873, 0.8569, 0.9475], ["O", 0.0087, 0.4005, 0.0302], ["Mg", 0.1124, 0.8909, 0.8692], ["O", 0.0171, 0.474, 0.7829], ["Mg", 0.9594, 0.0137, 0.0771], ["Zr", 0.2212, 0.1069, 0.0058], ["O", 0.7882, 0.4138, 0.4859], ["O", 0.1497, 0.0648, 0.4397], ["Mg", 0.7736, 0.2572, 0.577], ["O", 0.2187, 0.4843, 0.6152], ["O", 0.269, 0.888, 0.261], ["O", 0.0894, 0.7749, 0.5401], ["O", 0.6605, 0.2177, 0.7418], ["Mg", 0.4808, 0.1869, 0.0406], ["Mg", 0.4851, 0.7561, 0.8291], ["Mg", 0.8402, 0.5482, 0.5792], ["Zr", 0.0327, 0.6517, 0.4021], ["Mg", 0.6441, 0.9213, 0.7162], ["O", 0.2561, 0.493, 0.96], ["O", 0.8293, 0.8998, 0.1083], ["O", 0.3371, 0.2303, 0.9572], ["Mg", 0.888, 0.9737, 0.7359], ["Mg", 0.5472, 0.1544, 0.6289], ["Zr", 0.3915, 0.0209, 0.2357], ["O", 0.0387, 0.0277, 0.669], ["Mg", 0.3336, 0.2611, 0.7795], ["Zr", 0.7153, 0.156, 0.9095], ["O", 0.472, 0.1894, 0.2113], ["Mg", 0.0229, 0.4244, 0.1919], ["Mg", 0.9246, 0.7872, 0.5883], ["Mg", 0.3112, 0.1433, 0.4981], ["O", 0.8133, 0.3046, 0.9058], ["O", 0.2226, 0.6805, 0.1314], ["Mg", 0.9673, 0.7072, 0.8527], ["O", 0.9609, 0.2935, 0.2772], ["Mg", 0.6184, 0.4089, 0.4654], ["O", 0.3976, 0.6649, 0.7064], ["Mg", 0.5075, 0.9312, 0.9803], ["O", 0.2397, 0.1443, 0.1904], ["Zr", 0.1204, 0.2132, 0.3172], ["O", 0.9041, 0.665, 0.6992], ["O", 0.4512, 0.6894, 0.2401], ["Mg", 0.2123, 0.6545, 0.9385], ["O", 0.5969, 0.072, 0.0097], ["Mg", 0.775, 0.5493, 0.2782], ["O", 0.1441, 0.7294, 0.7884], ["Mg", 0.2589, 0.7474, 0.6598], ["O", 0.3085, 0.9014, 0.6016], ["O", 0.7376, 0.4785, 0.7243], ["O", 0.6151, 0.4681, 0.3006], ["Mg", 0.4669, 0.6901, 0.0697], ["Mg", 0.7386, 0.0212, 0.4624], ["O", 0.5399, 0.7603, 0.4558], ["Mg", 0.5624, 0.1687, 0.3581], ["Mg", 0.8626, 0.1558, 0.2977], ["O", 0.427, 0.0516, 0.4062], ["O", 0.1808, 0.3827, 0.2343], ["Mg", 0.9265, 0.256, 0.0206], ["O", 0.7035, 0.1133, 0.2942], ["O", 0.0108, 0.0737, 0.2426], ["O", 0.8221, 0.1292, 0.0602], ["O", 0.0362, 0.6454, 0.9938], ["O", 0.9367, 0.2591, 0.674], ["O", 0.5831, 0.3117, 0.9803], ["O", 0.9453, 0.8764, 0.8632], ["O", 0.2922, 0.2781, 0.3983], ["O", 0.168, 0.2838, 0.7814], ["O", 0.6367, 0.7439, 0.6989], ["Mg", 0.525, 0.6678, 0.5986], ["Mg", 0.0732, 0.5932, 0.6751], ["O", 0.8563, 0.144, 0.4725], ["Mg", 0.3805, 0.4974, 0.6616], ["Mg", 0.7475, 0.6407, 0.7754], ["Mg", 0.8343, 0.8149, 0.2575], ["O", 0.3589, 0.7606, 0.9578], ["O", 0.3772, 0.1488, 0.6584], ["O", 0.75, 0.9976, 0.834], ["Mg", 0.6178, 0.3754, 0.8013], ["Mg", 0.1074, 0.9457, 0.2967], ["O", 0.5329, 0.9339, 0.1922], ["O", 0.9482, 0.5359, 0.2934], ["O", 0.7125, 0.696, 0.2206], ["O", 0.4448, 0.3948, 0.7832], ["O", 0.2163, 0.026, 0.843], ["Zr", 0.5986, 0.4259, 0.1208], ["O", 0.008, 0.5215, 0.5263], ["Mg", 0.2887, 0.7169, 0.2846], ["Mg", 0.4615, 0.916, 0.5088], ["Mg", 0.0877, 0.3665, 0.6523], ["Mg", 0.9033, 0.5324, 0.0002], ["O", 0.1174, 0.911, 0.049], ["O", 0.8105, 0.6695, 0.9288], ["Mg", 0.0011, 0.1518, 0.552], ["O", 0.3589, 0.9986, 0.0506], ["Mg", 0.9423, 0.3924, 0.4219], ["O", 0.5525, 0.5528, 0.0135], ["Mg", 0.0608, 0.752, 0.1178], ["Mg", 0.7111, 0.7955, 0.5043], ["Mg", 0.1451, 0.9413, 0.5631], ["Mg", 0.2575, 0.5064, 0.1328], ["O", 0.4123, 0.4192, 0.137], ["O", 0.6044, 0.2478, 0.501], ["O", 0.0128, 0.7941, 0.2802], ["O", 0.8465, 0.6878, 0.4654], ["O", 0.4978, 0.5188, 0.521], ["Mg", 0.5114, 0.5958, 0.3656], ["O", 0.049, 0.1413, 0.969], ["Mg", 0.2739, 0.8467, 0.0804], ["O", 0.7264, 0.8862, 0.3628], ["Mg", 0.1222, 0.4077, 0.8993], ["Mg", 0.4086, 0.4205, 0.9524], ["Mg", 0.3403, 0.2981, 0.2349]]}, "structure_after_r2scan": {"lattice_angstrom": [[11.488, -0.069, 0.199], [-0.069, 11.582, -0.094], [0.199, -0.094, 11.291]], "sites_fractional": [["Mg", 0.3541, 0.9946, 0.7431], ["Mg", 0.0802, 0.1356, 0.81], ["O", 0.0905, 0.2903, 0.4857], ["O", 0.7596, 0.4856, 0.1079], ["Mg", 0.6921, 0.6518, 0.0563], ["Mg", 0.8743, 0.3872, 0.7748], ["O", 0.8082, 0.9024, 0.607], ["Mg", 0.5933, 0.8023, 0.2827], ["Mg", 0.2103, 0.4371, 0.4394], ["O", 0.596, 0.9999, 0.5742], ["O", 0.6022, 0.7816, 0.9818], ["O", 0.4923, 0.9273, 0.8057], ["Mg", 0.6963, 0.0223, 0.157], ["O", 0.203, 0.6044, 0.3722], ["Mg", 0.7903, 0.8504, 0.9514], ["O", 0.0002, 0.4025, 0.0361], ["Mg", 0.1127, 0.8812, 0.8773], ["O", 0.0184, 0.4783, 0.781], ["Mg", 0.9601, 0.0148, 0.0874], ["Zr", 0.2277, 0.0991, 0.0127], ["O", 0.7803, 0.4475, 0.4469], ["O", 0.1528, 0.0648, 0.44], ["Mg", 0.7579, 0.2497, 0.5874], ["O", 0.2156, 0.4868, 0.6112], ["O", 0.2744, 0.8916, 0.2636], ["O", 0.09, 0.7767, 0.5403], ["O", 0.6597, 0.213, 0.7435], ["Mg", 0.4864, 0.1846, 0.033], ["Mg", 0.4836, 0.7572, 0.8246], ["Mg", 0.8402, 0.5526, 0.5681], ["Zr", 0.0328, 0.6555, 0.3903], ["Mg", 0.6479, 0.9191, 0.7151], ["O", 0.2487, 0.4922, 0.9616], ["O", 0.8293, 0.9017, 0.1117], ["O", 0.3408, 0.2236, 0.9534], ["Mg", 0.8892, 0.9715, 0.7389], ["Mg", 0.5418, 0.1511, 0.6313], ["Zr", 0.3969, 0.0232, 0.2376], ["O", 0.0317, 0.0436, 0.6725], ["Mg", 0.3243, 0.2603, 0.7794], ["Zr", 0.7246, 0.1526, 0.9082], ["O", 0.4756, 0.1925, 0.2068], ["Mg", 0.0224, 0.4236, 0.2015], ["Mg", 0.9242, 0.7851, 0.5907], ["Mg", 0.308, 0.1482, 0.499], ["O", 0.8716, 0.2457, 0.8667], ["O", 0.2255, 0.6823, 0.1348], ["Mg", 0.9684, 0.6984, 0.8504], ["O", 0.9599, 0.2993, 0.2929], ["Mg", 0.6137, 0.4131, 0.4619], ["O", 0.3928, 0.6667, 0.7044], ["Mg", 0.5168, 0.9296, 0.9817], ["O", 0.2442, 0.1432, 0.1944], ["Zr", 0.1202, 0.2135, 0.3211], ["O", 0.9004, 0.6583, 0.6956], ["O", 0.4529, 0.6891, 0.2368], ["Mg", 0.2134, 0.6527, 0.9343], ["O", 0.6035, 0.0699, 0.0132], ["Mg", 0.7764, 0.5394, 0.2861], ["O", 0.1442, 0.7264, 0.7854], ["Mg", 0.2575, 0.7484, 0.6538], ["O", 0.3074, 0.9023, 0.6015], ["O", 0.7309, 0.4715, 0.7321], ["O", 0.5959, 0.4584, 0.2942], ["Mg", 0.4658, 0.6864, 0.0636], ["Mg", 0.7324, 0.0243, 0.4552], ["O", 0.539, 0.7626, 0.456], ["Mg", 0.5582, 0.18, 0.3594], ["Mg", 0.8581, 0.1617, 0.2928], ["O", 0.43, 0.0574, 0.4094], ["O", 0.1798, 0.3831, 0.2415], ["Mg", 0.9359, 0.2506, 0.0222], ["O", 0.6984, 0.1139, 0.3026], ["O", 0.0113, 0.079, 0.2487], ["O", 0.8217, 0.138, 0.0764], ["O", 0.0416, 0.6525, 0.9932], ["O", 0.9143, 0.3103, 0.626], ["O", 0.5999, 0.304, 0.9716], ["O", 0.9472, 0.8702, 0.858], ["O", 0.3008, 0.2827, 0.3997], ["O", 0.1569, 0.2811, 0.7825], ["O", 0.6367, 0.7384, 0.7012], ["Mg", 0.5244, 0.6695, 0.597], ["Mg", 0.0731, 0.5924, 0.6639], ["O", 0.85, 0.1462, 0.4753], ["Mg", 0.3758, 0.4997, 0.6591], ["Mg", 0.744, 0.6348, 0.7817], ["Mg", 0.8364, 0.809, 0.2586], ["O", 0.3595, 0.7561, 0.9551], ["O", 0.3731, 0.1458, 0.6611], ["O", 0.7501, 0.9923, 0.8393], ["Mg", 0.6048, 0.3704, 0.7969], ["Mg", 0.1112, 0.9517, 0.2963], ["O", 0.5348, 0.9321, 0.1946], ["O", 0.9568, 0.5721, 0.2469], ["O", 0.7124, 0.6871, 0.2271], ["O", 0.4361, 0.3934, 0.7801], ["O", 0.2128, 0.0194, 0.8446], ["Zr", 0.5948, 0.4222, 0.116], ["O", 0.0074, 0.5208, 0.5077], ["Mg", 0.2931, 0.7226, 0.2867], ["Mg", 0.4623, 0.9192, 0.5073], ["Mg", 0.0896, 0.3686, 0.6528], ["Mg", 0.9109, 0.5484, 0.0347], ["O", 0.1219, 0.9091, 0.0564], ["O", 0.8138, 0.6664, 0.9356], ["Mg", 0.9927, 0.1584, 0.5564], ["O", 0.3651, 0.995, 0.05], ["Mg", 0.933, 0.3677, 0.4557], ["O", 0.5514, 0.5482, 0.0073], ["Mg", 0.066, 0.7486, 0.1263], ["Mg", 0.7142, 0.7969, 0.5006], ["Mg", 0.1441, 0.9457, 0.5663], ["Mg", 0.2547, 0.5094, 0.1386], ["O", 0.4067, 0.4175, 0.1288], ["O", 0.6016, 0.2556, 0.5086], ["O", 0.0155, 0.8061, 0.285], ["O", 0.8535, 0.6942, 0.4595], ["O", 0.4955, 0.5223, 0.52], ["Mg", 0.5083, 0.5942, 0.3601], ["O", 0.0581, 0.1351, 0.9886], ["Mg", 0.2781, 0.8453, 0.0819], ["O", 0.7261, 0.8868, 0.3599], ["Mg", 0.113, 0.4126, 0.9008], ["Mg", 0.3986, 0.422, 0.9511], ["Mg", 0.3428, 0.2986, 0.233]]}, "notes_on_the_results": {"known_limit": "Against 12 measured cases on GaN and SiC, ten of this method's conduction edges were within about 0.8 eV, as often high as low. MgO's was about 3 eV too low, and that of an oxide of Al and Ti 1.5 eV too high. So a change in the barrier for electrons between insulators was no better than predicting none. "}, "run_times": ["r²SCAN and HSE06 on the channel's crystal in our DFT code (4 atoms): 11 s on 16 vCPUs (Intel Xeon).", "melt, quench and vibrations of the glass with PET-MAD, 6 runs (126 atoms): 2,578 to 4,205 s each on 4 vCPUs (AMD EPYC).", "r²SCAN relaxation of the glass in our DFT code, 6 runs (126 atoms): 123 to 286 s each on 16 vCPUs (AMD EPYC, Intel Xeon).", "levels of the glass in our DFT code, once with HSE06 and twice with dielectric-dependent PBE0, 6 runs (126 atoms): 261 to 493 s each on 16 vCPUs (AMD EPYC, Intel Xeon).", "melt and quench of the insulator on the channel with PET-MAD, 10 runs (309 atoms): 656 to 2,482 s each on 16 vCPUs (AMD EPYC, Intel Xeon).", "r²SCAN relaxation of the stack in our DFT code, 10 runs (399 atoms): 329 to 1,245 s each on 16 vCPUs (AMD EPYC, Intel Xeon)."]}